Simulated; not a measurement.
{"formula": "LaAuOTe", "space_group": "Cmme", "property": "refractive index and optical absorption", "method": {"name": "r²SCAN by independent particles, moved to HSE06's gap, without excitons, local fields, phonons or spin–orbit coupling", "program": "dft", "known_error": "In our tests on 54 crystals with direct gaps over 1.2 eV, it missed the refractive index measured below the gap by 3% on average, while Abbe numbers were about a quarter too high, and absorption near the edge was often only half the measured."}, "notes": ["If p, d or f levels of Au and Te form a band edge, spin–orbit coupling mixes them, which can brighten a weak or forbidden transition, though not one that parity forbids, and can shrink the spread between polarisations. r²SCAN misplaces the f levels of La, so the transitions from or to them are unreliable.", "The onsets share the error of HSE06's gap. In our tests on 150 semiconductors to which it gave 1 to 4 eV, HSE06 missed the measured gap by 0.3 eV on average, and was up to about 1 eV too narrow in ionic ones.", "Coordinates of k are in the reciprocal axes of the conventional cell.", "The remaining notes are on the crystal's structure and ground state.", "With spin–orbit coupling a gap in r²SCAN is usually too narrow, so it needn't be nearer the real one than the gap without."], "caution": "Some of these results are doubtful; see the notes after them.", "values": {"refractive_index_at_long_wavelengths": 2.87, "electronic_permittivity": 8.26, "refractive_index_at_589_nm": 3.3, "refractive_index_at_589_nm_by_polarisation": {"along a": 3.47, "along b": 3.24, "along c": 3.19}, "birefringence_at_long_wavelengths": 0.117, "birefringence_at_589_nm": 0.279, "abbe_number": null, "onset_of_direct_absorption_at_1_per_μm_eV": 2.19, "onset_above_band_gap_eV": 1.02, "onset_of_direct_absorption_at_10_per_μm_eV": 2.68, "direct_absorption_at_589_nm_per_μm": 0.58, "efficiency_of_an_ideal_solar_cell_0.5_μm_thick_by_direct_absorption_percent": 10.3}, "structure": {"cell": {"a": 5.969, "b": 6.018, "c": 10.331}, "sites": [["La", "4g", 0, 0.25, 0.3872], ["Au", "4e", 0.25, 0.25, 0], ["O", "4b", 0.25, 0, 0.5], ["Te", "4g", 0, 0.25, 0.7881]], "relaxed_in": "r²SCAN", "starting_structure": "a calculated one from the Open Quantum Materials Database"}, "ground_state": {"method": "r²SCAN", "program": "dft", "energy_above_hull_meV_per_atom": 51, "magnetic_order": "none"}, "notes_on_the_results": {"notes": ["Every transition is moved up by 0.53 eV, which makes the least direct gap 1.83 eV, as in HSE06. The band gap in HSE06 is 1.17 eV, and without phonons nothing is absorbed between the two.", "The transition across r²SCAN's least direct gap, at a point near k = (0.82, 0, 0), is weak: its Kane energy 2|p|²/m is 0.11 eV, as a mean over polarisations (0.00 along a, 0.00 along b and 0.34 along c). The first transition at that point whose mean Kane energy is 1 eV or more lies 1.11 eV higher.", "Direct absorption that is under 1 per μm, but can still matter in a thick piece, begins at the least direct gap of 1.83 eV.", "Some polarisation reaches 1 per μm at 1.91 eV, and at 2.51 eV all of them do, a spread of 0.60 eV. By axis, it is first reached at 2.19 eV along a, 2.51 eV along b and 1.91 eV along c.", "Up to 9 eV, the mean ε₂, smoothed by 0.1 eV, has peaks of 7.1 at 3.1 eV, 18 at 4.2 eV and 7.2 at 6.6 eV.", "Light of 589 nm lies above the direct gap, so the index there is the real part of a complex one, which we haven't tested and which can change fast with the wavelength. The mean index rises by 0.4437 from 656 to 486 nm, for an Abbe number of 5.2, which doesn't count, since the crystal absorbs at or near those wavelengths.", "Sunlight (AM1.5G) offers 41.7 mA/cm² above the band gap of 1.17 eV, of which a film 500 nm thick on a mirror, with no reflection at its front, absorbs 13.3 by direct transitions. With only the radiative loss of a perfect absorber with that gap, a film's efficiency would be 10.3%. With so indirect a gap a real film also absorbs with a phonon's help, as silicon does, and could be far more efficient.", "Spin–orbit coupling, which is left out, narrows the least direct gap by 0.16 eV, and may move the onsets by as much. The absorption at 589 nm could then be much stronger.", "The remaining notes are on the crystal's structure and ground state.", "The crystal's relaxation began in space group Pba2 with 16 atoms in the primitive cell, and ended within 0.03 Å of the higher symmetry of space group Cmme.", "Without spin–orbit coupling, a narrow gap in r²SCAN of a compound of Sb, Te, Hg or Tl can be too wide as well as too narrow."]}, "run_times": {"this_property": ["HSE06 single point with band energies (8 atoms, 147 k-points, bands at 4 k-points): 15 s on 16 vCPUs (AMD EPYC).", "r²SCAN single point with independent-particle optics (8 atoms, 180 k-points, 111 bands, k·p interpolation between the k-points): 3.4 min on 4 vCPUs (Intel Xeon).", "r²SCAN single point with independent-particle optics (8 atoms, 180 k-points, 1 k-point for the optics, 37 empty bands): 86 s on 4 vCPUs (Intel Xeon).", "Together these used 23 vCPU-minutes."]}}